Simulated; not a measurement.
{"formula": "La6Ir3Se", "space_group": "P2_1/m", "property": "orbital make-up of the electronic states", "method": {"name": "r²SCAN, with Löwdin's projections of the states", "program": "our DFT code", "known_error": "In our tests on 61 crystals, our DFT code and VASP agreed within 0.05 eV on a centre and 1 point on a share nine times in ten, but another choice of orbitals often changes a share by 10 to 60% of itself, and typically moves a centre by 0.1 eV, or by 0.3 for an early metal's d and 0.7 for a metal's p."}, "notes": ["Our DFT code projects the states on free atoms' orbitals, made orthogonal by Löwdin's method, and our own script averages over energy, so counts and shares are approximate.", "A shell's centre is the mean energy of the middle 80% of its filled states, over all its element's atoms, and its marks are the means around their 10% and 90% points. Its count includes its share of the bonds, so a formally empty shell has one too.", "Energies are from the Fermi level, and states are counted down to −12 eV, or −17 for La 5d and Se 4p. A shell may have gaps between its marks, so its centre is a mean and needn't be a level. Weight in a distant band can pull a mark far out, and the centre too.", "Densities of states are of both spins, and are converged to about 5%, except beside narrow peaks and in dips. Those at the Fermi level are averaged over about 0.1 eV, so beside a steep edge they take in its tail.", "The rest of the states lies in shells that aren't named, such as most elements' outer s, or in no orbital, as between the atoms. Most metals' empty p shells aren't projected on, so their neighbours' counts and shares take in part of that weight.", "The d shell of La is wide enough to take in part of the neighbours' states, so its weight in the filled states and at the Fermi level can be too high.", "The f shell of La is empty in the free atom, so its count is mixed in from other states, and its weight in the filled states and at the Fermi level depends much on the projection.", "These states are calculated without spin–orbit coupling, which would split Ir 5d and Se 4p."], "structure": {"cell": {"a": 12.136, "b": 4.227, "c": 12.383, "beta": 109.35}, "sites": [["La", "2e", 0.0465, 0.25, 0.3936], ["La", "2e", 0.0927, 0.25, 0.9263], ["La", "2e", 0.2644, 0.25, 0.711], ["La", "2e", 0.4425, 0.25, 0.1287], ["La", "2e", 0.5929, 0.25, 0.4509], ["La", "2e", 0.7722, 0.25, 0.7516], ["Ir", "2e", 0.0776, 0.25, 0.1582], ["Ir", "2e", 0.506, 0.25, 0.7015], ["Ir", "2e", 0.8291, 0.25, 0.4595], ["Se", "2e", 0.6796, 0.25, 0.0712]], "relaxed_in": "r²SCAN", "starting_structure": "a calculated one from the Alexandria database"}, "values": {"filled_shells": {"La 5d": {"electrons_per_atom": 2.1, "centre_eV": -2.38, "lower_mark_eV": -4.0, "upper_mark_eV": -0.3}, "La 4f": {"electrons_per_atom": 0.2, "centre_eV": -2.41, "lower_mark_eV": -3.4, "upper_mark_eV": -0.4}, "Ir 5d": {"electrons_per_atom": 8.0, "centre_eV": -2.78, "lower_mark_eV": -3.5, "upper_mark_eV": -2.3}, "Se 4p": {"electrons_per_atom": 4.6, "centre_eV": -3.88, "lower_mark_eV": -4.5, "upper_mark_eV": -2.6}}, "states_at_the_fermi_level_per_eV_per_atom": 0.61, "mean_states_per_eV_per_atom_in_ranges_from_the_fermi_level": {"−1.5 to 0 eV": 0.47, "−0.3 to 0 eV": 0.58, "0 to 0.3 eV": 0.75, "0 to 1.5 eV": 1.12}, "shares_at_the_fermi_level_percent": {"La 5d": 67, "La 4f": 6, "Ir 5d": 5, "Se 4p": 1, "the rest": 21}, "states_at_the_fermi_level_per_eV_per_atom_of_its_element": {"La 5d": 0.67, "La 4f": 0.064, "Ir 5d": 0.093, "Se 4p": 0.071}}, "ground_state": {"method": "r²SCAN", "program": "our DFT code", "energy_above_hull_meV_per_atom": 19, "magnetic_order": "none"}, "notes_on_the_results": {"notes": ["Within 1.5 eV of the Fermi level the density of states, per eV and atom and averaged over about 0.1 eV, is highest (1.40) at the upper end of that range. Within 1.5 eV of the Fermi level it is lowest (0.043) at the lower end of that range."]}, "run_times": {"this_property": ["Our DFT code, r²SCAN single point with density of states (20 atoms, 81 k-points, 576-point k-mesh for the density of states): 4.6 min on 16 vCPUs (Intel Xeon)."]}}